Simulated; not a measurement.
{"formula": "Cu2TcCl6", "space_group": "R-3", "property": "magnetic ground state among collinear orders", "method": {"name": "r²SCAN+rVV10", "program": "dft", "known_error": "On insulators without a U in our tests, it told rightly whether a magnet has a net moment or is an antiferromagnet in 124 of 135, missed measured ordered moments by 0.4 μB on average, and gave an order to 9 of 22 that really have none. Its competing phases and elements may have used any of our builds. Put on one zero, their energies agreed within 0.13 meV per atom in nine of ten, but about one magnetic run in fifty ended in another state."}, "notes": ["The moments are spins alone, and a site's is that within a sphere whose radius is about 0.4 of its atom's shortest bond. That holds only a third to three quarters of a 4d or 5d ion's spin.", "Without a U, the gap in r²SCAN+rVV10 of a compound with moments on an open d shell can be several times too narrow."], "caution": "Some of these results are doubtful; see the notes after them.", "values": {"magnetic_order": "antiferromagnetic", "kind_of_order_is_decided_in_this_method": true, "net_moment_μB_per_formula_unit": 0.0, "site_moments_μB": {"Tc": [1.92, -1.92], "Cl": [0.03, -0.03]}, "list_of_orders": [{"order": "the ground state's order (spins opposed in 2/3 of the Tc–Tc pairs at 6.19 Å and 2/3 at 6.76 Å)", "energy_meV_per_magnetic_atom": -18.5}, {"order": "spins opposed in 2/3 of the Tc–Tc pairs at 6.19 Å and 1/3 at 6.76 Å", "energy_meV_per_magnetic_atom": -17.1}, {"order": "spins opposed in none of the Tc–Tc pairs at 6.19 Å and all at 6.76 Å", "energy_meV_per_magnetic_atom": -3.8}, {"order": "parallel spins", "energy_meV_per_magnetic_atom": 0}]}, "structure": {"cell": {"a": 6.187, "c": 17.206}, "sites": [["Cu", "6c", 0, 0, 0.2551], ["Tc", "3a", 0, 0, 0], ["Cl", "18f", -0.0173, 0.3019, 0.9192]], "relaxed_in": "r²SCAN+rVV10", "starting_structure": "a calculated one, made by putting other elements into a structure from the Materials Project or the Crystallography Open Database and relaxing it with the learned potential PET-OMat"}, "ground_state": {"method": "r²SCAN+rVV10", "program": "dft", "energy_above_hull_meV_per_atom": 0}, "notes_on_the_results": {"notes": ["By their coarse meshes of k-points, the list's energies can be several meV off.", "Spins are opposed in 2/3 of the Tc–Tc pairs at 6.19 Å and in 2/3 at 6.76 Å. The spins form alternating (012) layers, 4.5 Å apart. With its spins parallel, the net moment is 3.00 μB per formula unit, which counts the spin outside the spheres too.", "This is the lowest state found from nine collinear starts. The list's distances and energies, per Tc, are from rougher runs with fewer k-points, on the structure relaxed from parallel spins. With the two compared states relaxed and with the full k-points, this state lies 18.6 meV per Tc below parallel spins. The list leaves out the state without moments, which lies at +1017.", "By our own fit to the orders' energies, the Tc–Tc pairs at 6.19 Å favour opposed spins, yet this order has 1/3 of them parallel. So a non-collinear order, which this search leaves out, may be lower.", "In its magnetic order, a distortion strains the crystal by up to 0.3% and shifts atoms by up to 0.02 Å, which is averaged out in the structure that is given."]}}